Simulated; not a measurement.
{"formula": "Ba2GdMoO6", "space_group": "C2/m", "property": "Bader charges", "method": {"name": "r²SCAN+U (U = 2.7 eV on Mo), with Bader's analysis of the density", "program": "our DFT code", "known_error": "In our tests on over 100 crystals, our DFT code's and VASP's mean charges of an element differed by 0.01 e in the median, and by about 0.3 e at most, in perchlorates, where our DFT code's match a calculation with all the electrons."}, "notes": ["Sites are numbered by element in the order of the structure's list, and are given only where an element's atoms differ by 0.05 e or more.", "A Bader charge is not an oxidation state: in a salt it's usually smaller, and in an alloy it also counts how the atoms share the space.", "Our own script averages the atoms' charges, and gives any maximum of the density on a bond between two like atoms of a non-metal or metalloid to those atoms.", "The remaining notes are on the crystal's structure and ground state.", "The gap in r²SCAN+U may be too narrow, but a U on Mo or W can also open a gap in a crystal that is really a metal.", "r²SCAN+U can choose the wrong magnetic order, or give one to a crystal that really has none."], "values": {"mean_charges_e": {"Ba": 1.58, "Gd": 2.1, "Mo": 2.66, "O": -1.32}, "charges_of_unlike_sites_e": {"O1": -1.34, "O2": -1.29, "O3": -1.34}, "mean_basin_volumes_Å3": {"Ba": 22.9, "Gd": 13.8, "Mo": 9.2, "O": 13.8}}, "structure": {"cell": {"a": 8.336, "b": 8.566, "c": 5.948, "beta": 134.45}, "sites": [["Ba", "4g", 0, 0.2516, 0], ["Gd", "2c", 0, 0, 0.5], ["Mo", "2d", 0, 0.5, 0.5], ["O", "4h", 0, 0.2642, 0.5], ["O", "4i", 0.2419, 0, 0.438], ["O", "4i", 0.2963, 0, 0.0289]], "relaxed_in": "r²SCAN+U (U = 2.7 eV on Mo)", "starting_structure": "a calculated one from the Materials Project"}, "ground_state": {"method": "r²SCAN+U", "program": "our DFT code", "energy_above_hull_meV_per_atom": 0, "magnetic_order": "antiferromagnetic"}, "notes_on_the_results": {"notes": ["The remaining notes are on the crystal's structure and ground state.", "The crystal's relaxation began in space group P-1 with 10 atoms in the primitive cell, and ended within 0.03 Å of the higher symmetry of space group C2/m."]}, "run_times": {"this_property": ["Our DFT code, r²SCAN+U single point with Bader charges (20 atoms, 147 k-points, spin-polarised): 90 s on 16 vCPUs (AMD EPYC)."]}}